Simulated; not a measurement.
{"formula": "Ca2YbCu2O4Cl2", "space_group": "I4/mmm", "property": "magnetic ground state among collinear orders", "method": {"name": "r²SCAN", "program": "dft", "known_error": "On compounds of Ce, Yb and the actinides in our tests, it told rightly whether a magnet has a net moment or is an antiferromagnet in 29 of 41, and gave moments to 30 of 43 that have no magnetic order. Its competing phases and elements may have used any of our builds. Put on one zero, their energies agreed within 0.13 meV per atom in nine of ten, but about one magnetic run in fifty ended in another state."}, "notes": ["The moments are spins alone, and a site's is that within a sphere whose radius is about 0.4 of its atom's shortest bond.", "The values with spin–orbit coupling rest on a further run, with no atom moved and the spins started along c. All the others leave it out.", "r²SCAN can give a metal moments that are too large, or that the real one lacks, and can choose the wrong order."], "caution": "Some of these results are doubtful; see the notes after them.", "values": {"magnetic_order": "antiferromagnetic", "kind_of_order_is_decided_in_this_method": true, "net_moment_μB_per_formula_unit": 0.0, "site_moments_μB": {"Yb": [0.55, -0.55], "Cu": [0.21, -0.21]}, "with_spin_orbit": {"sizes_of_spin_moments_μB": {"Yb": 0.47, "Cu": 0.18}}, "without_it_on_the_same_k_points": {"sizes_of_spin_moments_μB": {"Yb": 0.55, "Cu": 0.21}}, "list_of_orders": [{"order": "the ground state's order (spins opposed in all of the Cu–Cu pairs at 2.86 Å, all at 3.87 Å and all of the Yb–Yb pairs at 3.87 Å)", "energy_meV_per_magnetic_atom": -12.5}, {"order": "spins opposed in none of the Cu–Cu pairs at 2.86 Å, all at 3.87 Å and all of the Yb–Yb pairs at 3.87 Å", "energy_meV_per_magnetic_atom": -11.9}, {"order": "parallel spins (no moment on Cu)", "energy_meV_per_magnetic_atom": 0}]}, "structure": {"cell": {"a": 3.872, "c": 21.096}, "sites": [["Ca", "4e", 0, 0, 0.1473], ["Yb", "2a", 0, 0, 0], ["Cu", "4e", 0, 0, 0.4322], ["O", "8g", 0, 0.5, 0.0717], ["Cl", "4e", 0, 0, 0.2985]], "relaxed_in": "r²SCAN", "starting_structure": "a calculated one from the Open Quantum Materials Database"}, "ground_state": {"method": "r²SCAN", "program": "dft", "energy_above_hull_meV_per_atom": 68}, "notes_on_the_results": {"notes": ["By their coarse meshes of k-points, the list's energies can be several meV off.", "r²SCAN binds trivalent Yb too weakly, by about 0.6 eV for each Yb atom beyond its usual error, and divalent YbCl₂ by 0.4, in our tests against measurement. It also puts Yb's filled 4f levels too high, which narrows the gap of a compound of divalent Yb or closes it. r²SCAN binds monovalent Cu in oxides too weakly against divalent Cu and the metal, by about 0.1 eV for each Cu atom in our test against measurement. So it makes Cu₂O unstable against CuO and Cu, though the real one is stable. r²SCAN binds monovalent Cu in halides too weakly against divalent Cu and the metal, by 0.3 to 0.5 eV for each Cu atom in our tests against measurement. So it makes the real CuCl, CuBr and CuI unstable, and halides with less Cu too stable.", "Spins are opposed in all of the Yb–Yb pairs at 3.87 Å and in none at 5.48 Å. The spins form alternating (110) layers, 2.7 Å apart. The pairs of Cu spins that O bridges at over 140° are Cu–O–Cu at 3.87 Å (175°), all opposed.", "This is the lowest state found from 14 collinear starts. The list's distances and energies, per Yb, are from rougher runs with fewer k-points, on the structure relaxed from parallel spins. With the full k-points, and relaxed only where that promised a gain, this state lies 6.8 meV per Yb below parallel spins. Relaxing this order promised next to no gain, so its structure is the one to which the parallel start relaxed. The list leaves out further states, from 0.0 up.", "With an open 4f shell on Yb, the crystal may really have a gap: in our tests r²SCAN left none in NaYbS₂, to which HSE06 gave 2.2 eV."]}}